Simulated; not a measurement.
{"formula": "BiInTeS2", "space_group": "P2_1/m", "property": "point defect", "of": {"defect": "Te on S's site", "site": ["S", "2e", 0.9015, 0.25, 0.5711]}, "method": {"name": "r²SCAN+rVV10 supercell at one k-point, searched from several starting structures in PBEsol, corrected for its size, and set against HSE06's band edges", "program": "VASP 6.6.1, with our DFT code for the band edges and the permittivity, and pydefect 0.10.1 for the correction"}, "notes": ["Charges from +2 to −2 were calculated, in a supercell of 50 atoms whose images lie 11.0 Å apart. There, at one mean-value k-point, away from Γ, VASP relaxed 18 defect structures with PBEsol, and then, with r²SCAN+rVV10, the best at each charge that the defect held. A relaxation stops, often at its first step in the second functional, once it is predicted to gain under 4 meV more in the first or 8 meV in the second, and that gain is counted. One that runs out of steps may have up to 50 meV left. The size correction (after Kumagai and Oba) uses a static permittivity of 20 to 109 by axis. Of two sites it is on the one that is lowest at a charge of 0, by 0.00 eV in PBEsol. Its other charges were started only there, and on another site its levels may differ.", "An electron that might trap itself beside it wasn't sought. Only the nearest neighbours are listed, so longer bonds may be left out.", "The remaining notes are on the crystal's structure and ground state.", "With spin–orbit coupling a gap in r²SCAN+rVV10 is usually too narrow, so it needn't be nearer the real one than the gap without."], "caution": "Some of these results are doubtful; see the notes after them.", "structure": {"cell": {"a": 6.748, "b": 5.321, "c": 7.947, "beta": 96.66}, "sites": [["Bi", "2e", 0.2416, 0.25, 0.4084], ["In", "2e", 0.1172, 0.25, 0.8619], ["Te", "2e", 0.4946, 0.25, 0.7628], ["S", "2e", 0.9015, 0.25, 0.5711], ["S", "2e", 0.9453, 0.25, 0.1215]], "relaxed_in": "r²SCAN+rVV10", "starting_structure": "a calculated one from the Alexandria database"}, "values": {"stable_charges": null, "transition_levels": null, "formation_energy_with_fermi_level_at_valence_band_top_eV": null, "formation_energy_with_fermi_level_in_mid_gap_eV": null}, "ground_state": {"method": "r²SCAN+rVV10", "program": "our DFT code", "energy_above_hull_meV_per_atom": 110, "magnetic_order": "none"}, "notes_on_the_results": {"notes": ["The band edges are HSE06's, by our DFT code, 1.6 eV apart. Aligned by the mean electrostatic potential, HSE06's valence-band top lies 0.21 eV below r²SCAN+rVV10's, and its conduction-band bottom 0.12 eV above r²SCAN+rVV10's, whose gap is 1.27 eV with the supercell's settings. These values leave out spin–orbit coupling, which narrows the ground state's gap by 0.12 eV. Unless it is said below, a deep level stays put while those edges move, so its depth changes by that edge's shift.", "The defect's levels aren't settled, since not every starting structure settled in the search for a distortion that traps a hole there.", "What follows is what came out all the same, and none of it is settled. As the Fermi level rises through the gap, the defect's charge goes from +2 to 0. (+2/0) lies 0.78 eV above the valence-band top and 0.83 eV below the conduction-band bottom. It takes more than one electron at once (negative U), and there the charge +1 lies 0.34 eV higher.", "At a charge of 0, it has 1 In at 2.85 Å, 3 Bi at 3.03 to 3.08 Å, 3 S at 3.25 to 3.45 Å and 1 Te at 3.32 Å, where S had 1 In at 2.58 Å, 3 Bi at 2.76 to 2.84 Å, 3 S at 3.24 to 3.62 Å and 1 Te at 3.29 Å, and lies 0.3 Å off the site. At a charge of +2, it has 1 Te at 2.83 Å, 1 In at 2.92 Å and 2 Bi at 3.10 to 3.20 Å, where S had 1 In at 2.58 Å and 3 Bi at 2.76 to 2.84 Å (of which 1 Bi is now 4.35 Å away), and lies 1.1 Å off the site, and one Te atom has moved 1.0 Å off its site.", "Formation energy, not settled: 0.58 eV with the Fermi level in mid-gap (−0.99 eV at the valence-band top and 0.58 eV at the conduction-band bottom), under the conditions of growth that favour the defect most, with chemical potentials, counted from the elements at 0 K, of 0.00 eV for Te and −0.36 eV for S, in equilibrium with solid Bi₂Te₂S from the Materials Project and solid Bi₂Te₃ from the Materials Project. Under the conditions that favour it least, it costs 0.02 eV more. Where the energy is below zero, the defect would form until it had moved the Fermi level. These energies put the crystal 110 meV per atom above its competing phases of other formulas, so it is taken as level with them, which narrows the chemical potentials' range or fixes them.", "At a charge of +1 the defect can capture a hole from the valence-band top, which frees 1.12 eV. Its luminescence isn't settled, since its levels aren't, so these numbers are only for information. The atoms then move, by 21.7 amu^½ Å in mass-weighted distance, and give 0.88 eV to phonons, so the emission peaks at 0.24 eV. Of that relaxation, 0.11 eV is the correction for the cell's size, mostly for the ions' polarisation beyond it. The motion and its forces are only those within the cell. By the forces that set off that motion, the phonons' mean energy is 8 meV, and so the Huang–Rhys factor is 109. That makes the band 0.20 eV wide at half its height in the cold, and 0.50 eV at 300 K. The two states' parabolas cross 0.02 eV up, which is the classical barrier to capture without light. Any error in HSE06's gap passes into these energies. This capture is at the level (+2/+1), 1.12 eV above the valence-band top and 0.49 eV below the conduction-band bottom. That isn't among the levels above, since the state at a charge of +1 misses being stable by 0.34 eV where it comes nearest. In that state, with one unpaired electron and 50% of the atoms' spin on two Te, it has 1 In at 2.86 Å, 3 Bi at 3.08 to 3.42 Å, 1 Te at 3.16 Å and 2 S at 3.32 Å, where S had 1 In at 2.58 Å, 3 Bi at 2.76 to 2.84 Å, 2 S at 3.24 Å and 1 Te at 3.29 Å, and lies 0.5 Å off the site.", "Not every starting structure settled in the search for a distortion that traps a hole at a charge of 0, so a lower state at a charge of +1 may have been missed.", "The remaining notes are on the crystal's structure and ground state.", "Spin–orbit coupling narrows the gap in r²SCAN+rVV10 little, if at all. In our tests on such compounds of Pb, Bi or Po, that gap was typically 20 to 30% narrower than HSE06's, which may itself be too wide."], "on_the_method": {"known_error": "This sort of defect wasn't checked systematically, but donors' levels deeper than 0.1 eV were 0.4 eV from measured ones on average, and anion vacancies' 0.6 eV; formation energies were 0.5 eV off for Schottky and Frenkel pairs, nearly all in halides, and a like calculation of neutral oxygen vacancies was 0.8 eV off."}}, "run_times": {"this_property": ["Our DFT code, r²SCAN single point, 2 runs (10 atoms): 6 s (36 k-points) and 17 s (150 k-points) on 4 vCPUs (AMD EPYC).", "Our DFT code, r²SCAN single point with band energies (10 atoms, 36 k-points, bands at 97 k-points): 9 s on 16 vCPUs (AMD EPYC).", "Our DFT code, r²SCAN single point with band energies, 4 runs (10 atoms): from 9 s (36 k-points, bands at 10 k-points) to 22 s (36 k-points, bands at 67 k-points) on 4 vCPUs, summing to 55 s.", "Our DFT code, HSE06 single point with band energies (10 atoms, 75 k-points, bands at 9 k-points): 6.4 min on 16 vCPUs (AMD EPYC).", "Our DFT code, r²SCAN DFPT Γ-point phonons, permittivity and Born charges with their ground state (10 atoms, 60 k-points, 280-point k-mesh for the density and further k-points of its own for the field's response): 98 s on 16 vCPUs (AMD EPYC).", "Our DFT code, r²SCAN DFPT Γ-point phonons with their ground state (10 atoms, 210 k-points): 56 s on 16 vCPUs (AMD EPYC).", "pydefect, finite-size charge corrections, 17 runs: 2 to 3 s each on 4 vCPUs (AMD EPYC), summing to 41 s.", "Its runs, timed or not, include those on the perfect crystal, and any on an element, but not those behind its hull of competing phases."]}}